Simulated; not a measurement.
{"formula": "KNbMoO6", "space_group": "P3", "property": "spin–orbit splittings at the band edges", "method": {"name": "r²SCAN with spin–orbit coupling", "program": "dft", "known_error": "In our tests on 11 semiconductors with no atom heavier than tellurium, r²SCAN's split-off energies were typically 5% under the measured ones (in Carrier and Wei, arXiv:cond-mat/0403409), while its gaps are usually too narrow, and its spin splittings have had only one test against measurement (Sakano et al., arXiv:1205.3005)."}, "notes": ["The bands, and so the gap, were made self-consistent with spin–orbit coupling, with no atom moved.", "Coordinates of k are in the reciprocal axes of the conventional cell.", "The remaining notes are on the crystal's structure and ground state.", "In a wide-gap oxide of Ti, V, Nb, Ta, Mo or W, the gap in r²SCAN is typically 0 to 15% below the measured edge of absorption, by our tests."], "values": {"r²SCAN_gap_without_the_coupling_eV": 3.66, "r²SCAN_gap_with_the_coupling_eV": 3.65, "valence_top_at": "near k = (0.12, −0.08, 0.04)", "conduction_bottom_at": "near k = (0.46, 0.04, 0.04)", "valence_spin_splitting_meV": 8, "valence_spin_splitting_coefficient_α_eV_Å": "under 0.05", "conduction_spin_splitting_meV": 13, "conduction_spin_splitting_coefficient_α_eV_Å": 0.12}, "structure": {"cell": {"a": 5.273, "c": 5.829}, "sites": [["K", "1a", 0, 0, 0], ["Nb", "1b", "1/3", "2/3", 0.4422], ["Mo", "1c", "2/3", "1/3", 0.5413], ["O", "3d", 0.3959, 0.0041, 0.6834], ["O", "3d", 0.4012, 0.3855, 0.3065]], "relaxed_in": "r²SCAN", "starting_structure": "a calculated one from the Alexandria database"}, "ground_state": {"method": "r²SCAN", "program": "dft", "energy_above_hull_meV_per_atom": 48, "magnetic_order": "none"}, "notes_on_the_results": {"notes": ["Without the coupling, the valence edge at Γ has three levels within 170 meV. With it, the second pair of levels there lies 152 meV lower than the first, and the third 190 meV lower. The closest fit to one threefold level has a split-off energy of 51 meV. That doesn't count as a value, since unrelated levels can fit an energy so far under their spread by chance.", "Without the coupling, the conduction edge isn't a threefold level that lies clear of the other bands, so it gets no split-off energy.", "Spins at the valence edge: the band's two branches lie 7.6 meV apart. The edge lies 0.158 Å⁻¹ from Γ, where time reversal makes them meet, and 4.2 meV higher than the band there. Near Γ they have no splitting that is linear in k, or one with a coefficient under 0.05 eV Å. The fit gives about 0.028, which is too small to be resolved here.", "Spins at the conduction edge: the band's two branches lie 13 meV apart. The edge lies 0.073 Å⁻¹ from M, where time reversal makes them meet, and 1.5 meV lower than the band there. Near M they part by 2αk, with a linear coefficient α of 0.12 eV Å roughly along [3 −1 0] and next to nothing across it. The spins keep mostly to one axis, roughly along [3 2 −1]. Their component along it makes up 97% of their squared length, with each direction of k weighted by its splitting squared. The points that are equivalent to it, or nearly, have other axes, and over them all the share is 41%. Rashba's pattern makes up 27% of the spins' squared length, with the same weights."]}, "run_times": {"this_property": ["r²SCAN+SOC single point with band energies (9 atoms, 81 k-points, with a search for the band edges over many further k-points): 19 s on 16 vCPUs (Intel Xeon)."]}}